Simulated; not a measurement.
{"formula": "K2CeYO4", "space_group": "P2/m", "property": "effective masses", "method": {"name": "r²SCAN+U without spin–orbit coupling or phonons, as the bare bands' conductivity masses, averaged over each edge's carriers at 300 K", "program": "The DFT code and BoltzTraP2 26.3.1"}, "notes": ["A carrier's mass is the harmonic mean over directions.", "The distance to the next band is the least at one k-point, among the states within 0.1 eV of the edge.", "The moments are held in their order, which a real crystal may have lost at 300 K. Another order, even of nearly the same energy, can halve or double a heavy mass.", "Values are capped at 50 mₑ. A heavier mass is only rough, and the interpolation's noise can make it far too light.", "These masses can depend strongly on the U, and with the same U two codes differed by a quarter in one of our tests. Real carriers in such a crystal may hop as small polarons, which are left out.", "The remaining notes are on the crystal's structure and ground state.", "In our tests on UO₂, CeO₂ and CeF₃, the gap in r²SCAN+U was about 1 to 3 eV too narrow (against the measured gaps in Chen and Kaltsoyannis, J. Phys. Chem. C 126, 11426, 2022; Lukens et al., Chemical Science, 2023; and Itoh et al., Journal of Luminescence, 2009).", "r²SCAN+U can choose the wrong magnetic order, or give one to a crystal that really has none."], "caution": "Some of these results are doubtful; see the notes after them.", "values": {"electron_mass_mₑ": 0.8, "electron_masses_by_direction_mₑ": {"at 8° from the normal to the ab plane": 0.7, "across that direction": 0.86}, "electron_density_of_states_mass_mₑ": 1.3, "effective_density_of_conduction_states_at_300_K_per_cm3": 3.6e+19, "distance_to_the_next_conduction_band_of_its_spin_eV": 0.04, "hole_mass_mₑ": "over 50", "hole_masses_by_direction_mₑ": {"at 8° from c": "over 50", "along b": "over 50", "at 8° from the normal to the bc plane": "over 50"}, "hole_density_of_states_mass_mₑ": 26, "effective_density_of_valence_states_at_300_K_per_cm3": 3.4e+21, "distance_to_the_next_valence_band_of_its_spin_eV": 2.93}, "structure": {"cell": {"a": 6.171, "b": 3.555, "c": 6.535, "beta": 108.28}, "sites": [["K", "1a", 0, 0, 0], ["K", "1e", 0.5, 0.5, 0], ["Ce", "1f", 0, 0.5, 0.5], ["Y", "1g", 0.5, 0, 0.5], ["O", "2m", 0.2416, 0, 0.6903], ["O", "2n", 0.2803, 0.5, 0.3122]], "relaxed_in": "r²SCAN+U (U = 1 eV on Ce)", "starting_structure": "a calculated one from the Alexandria database"}, "ground_state": {"method": "r²SCAN+U", "program": "dft", "energy_above_hull_meV_per_atom": 12, "magnetic_order": "antiferromagnetic"}, "notes_on_the_results": {"notes": ["Holes: 150 mₑ at 8° from c, 250 along b and 560 at 8° from the normal to the bc plane, with a harmonic mean of 240. Their density-of-states mass, with all bands and valleys, is 26.3 mₑ. At the edge's own wavevector, the next band of its spin lies 3.14 eV lower. Among the states within 0.1 eV of the edge, that vertical distance falls to about 2.93 eV.", "The gap of these bands, 1.25 eV, is well under HSE06's, 2.73, so their edges may be other states than the real ones, or have other shapes.", "The conduction band may be cerium's 4f, which r²SCAN misplaces.", "The magnetic cell is twice as large as the crystal's primitive cell. That folds the bands, so the next band can be the same one, brought from another wavevector."], "on_the_method": {"known_error": "We have no test on magnets or on bands as narrow as its holes', whose masses depend strongly on the functional and the U, and whose real carriers often hop as small polarons."}}, "run_times": {"this_property": ["r²SCAN+U single point with band energies, 5 runs (16 atoms, 147 k-points, spin-polarised): from 44 s (bands at 66 k-points) to 87 s (bands at 261 k-points) on 16 vCPUs (Intel Xeon), summing to 5.3 min.", "BoltzTraP2, band interpolation and Boltzmann transport (16 atoms, 8 bands, 499 irreducible k-points): 8 s on 4 vCPUs (AMD EPYC).", "Together these used 85 vCPU-minutes."]}}